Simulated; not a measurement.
{"series": "Capture at the (0/-1) level of F_i in crystalline InGaZnO₄, with Ga and Zn ordered in rows, alone and with a neighbouring defect", "what_changes": "the neighbour", "about": "These values are gathered from the members' own records, and the series may have further members that aren't given here. A pair of members is compared in the methods that have both. The methods disagree on it if two put it in opposite orders, each by more than any stated margin, and it's otherwise too close to tell if one is within that margin. Signs are counted likewise. A percentage is null where the mean size is within the margin. Agreement between methods doesn't show that they're right.", "quantities": [{"quantity": "the level above the valence band, in eV", "methods_and_checks": ["DFT, in supercells of 120 to 224 sites, with the screened hybrid HSE06, r²SCAN with 1/ε∞ of exact exchange (DD-r²SCAN), the middle-range hybrid HISS and plain r²SCAN. Each has its own band edges and its own curves, along the line between the two charges' minima. A small v is a vacancy. HSE06's levels passed their lab check, missing 55 measured ones, mostly in Si, Ge and GaN, by 0.13 eV on average (10% of the gap), while HISS's and r²SCAN's failed it. HSE06's differences within a host missed by 0.14 eV, nearly their own mean size, its only three in oxides were about 0.4 eV too shallow, and no gate oxide or silicon nitride was checked."], "members": [{"member": "F_i", "note": "Its own record has further notes.", "HSE06": 0.93, "DD-r²SCAN": 1.55, "HISS": 1.43, "r²SCAN": 0.14}, {"member": "Li_Zn–F_i", "note": "Its own record has further notes. The search for starts, in HSE06 or r²SCAN, met a state well under its own lowest Li_Zn–F_i(0), at this charge or another, in which the host had rearranged further or another defect had formed. That state wasn't taken as a start.", "HSE06": 0.96, "DD-r²SCAN": 1.55, "HISS": 1.39, "r²SCAN": 0.23}, {"member": "Mg_Zn–F_i", "note": "Its own record has further notes. The search for starts, in HSE06 or r²SCAN, met a state well under its own lowest Mg_Zn–F_i(0), at this charge or another, in which the host had rearranged further or another defect had formed. That state wasn't taken as a start.", "HSE06": 0.92, "DD-r²SCAN": 1.55, "HISS": 1.45}, {"member": "Al_Ga–F_i", "note": "Its own record has further notes.", "HSE06": 0.99, "DD-r²SCAN": 1.63, "HISS": 1.54}], "agreement": {"margin": 0.03, "all methods": {"on_each_member's_sign": {"agree": 4, "disagree": 0}, "on_each_pair's_order": {"agree": 2, "disagree": 2, "too_close_to_tell": 2}}, "DD-r²SCAN against HSE06": {"on_each_member's_sign": {"agree": 4, "disagree": 0}, "on_each_pair's_order": {"agree": 2, "disagree": 0, "too_close_to_tell": 4}, "mean_difference": 0.62, "mean_absolute_difference_as_percent_of_the_mean_size": 65.3, "mean_absolute_difference_in_changes_between_members_as_percent_of_their_mean_size": 66.7}, "HISS against HSE06": {"on_each_member's_sign": {"agree": 4, "disagree": 0}, "on_each_pair's_order": {"agree": 2, "disagree": 1, "too_close_to_tell": 3}, "mean_difference": 0.502, "mean_absolute_difference_as_percent_of_the_mean_size": 52.9, "mean_absolute_difference_in_changes_between_members_as_percent_of_their_mean_size": 162.5}, "r²SCAN against HSE06": {"on_each_member's_sign": {"agree": 2, "disagree": 0}, "on_each_pair's_order": {"agree": 0, "disagree": 0, "too_close_to_tell": 1}, "mean_difference": -0.76, "mean_absolute_difference_as_percent_of_the_mean_size": 80.4, "mean_absolute_difference_in_changes_between_members_as_percent_of_their_mean_size": null}}}, {"quantity": "the mean of the two charges' relaxation energies, in eV", "methods_and_checks": ["DFT, in supercells of 120 to 224 sites, with the screened hybrid HSE06, r²SCAN with 1/ε∞ of exact exchange (DD-r²SCAN), the middle-range hybrid HISS and plain r²SCAN. Each has its own band edges and its own curves, along the line between the two charges' minima. A small v is a vacancy. These missed their lab check: 20 in HSE06, mostly in GaN, were too large by 0.17 eV on average (53% of their mean), as an offset and not a factor, though changes within a host were good to 28%."], "members": [{"member": "F_i", "note": "Its own record has further notes. r²SCAN's rests on an extended curve.", "HSE06": 1.41, "DD-r²SCAN": 1.57, "HISS": 1.77}, {"member": "Li_Zn–F_i", "note": "Its own record has further notes. HSE06's, DD-r²SCAN's and r²SCAN's rest on an extended curve.", "HSE06": 1.27, "DD-r²SCAN": 1.42, "HISS": 1.56, "r²SCAN": 0.65}, {"member": "Mg_Zn–F_i", "note": "Its own record has further notes. HSE06's rests on an extended curve.", "HSE06": 1.47, "DD-r²SCAN": 1.55, "HISS": 1.67}, {"member": "Al_Ga–F_i", "note": "Its own record has further notes.", "DD-r²SCAN": 1.35, "HISS": 1.46}]}, {"quantity": "the classical barrier to capturing an electron, in eV, where the level is in the gap and the curves give one under 2.5", "methods_and_checks": ["DFT, in supercells of 120 to 224 sites, with the screened hybrid HSE06, r²SCAN with 1/ε∞ of exact exchange (DD-r²SCAN), the middle-range hybrid HISS and plain r²SCAN. Each has its own band edges and its own curves, along the line between the two charges' minima. A small v is a vacancy. These missed their lab check: half of 16 in HSE06 were 0.12 to 2.3 eV where the measured activation energy is under 0.09, so a high one doesn't show that the real capture is slow."], "members": [{"member": "F_i", "note": "Its own record has further notes.", "HSE06": 0.01, "DD-r²SCAN": 0.04, "HISS": 0.04, "r²SCAN": 0.0}, {"member": "Li_Zn–F_i", "note": "Its own record has further notes. HSE06's, DD-r²SCAN's and HISS's rest on an extended curve.", "HSE06": 0.05, "HISS": 0.09}, {"member": "Mg_Zn–F_i", "note": "Its own record has further notes.", "HSE06": 0.01, "DD-r²SCAN": 0.08, "HISS": 0.09}, {"member": "Al_Ga–F_i", "note": "Its own record has further notes.", "HSE06": 0.04}]}, {"quantity": "the classical barrier to capturing a hole, in eV, where the level is in the gap and the curves give one under 2.5", "methods_and_checks": ["DFT, in supercells of 120 to 224 sites, with the screened hybrid HSE06, r²SCAN with 1/ε∞ of exact exchange (DD-r²SCAN), the middle-range hybrid HISS and plain r²SCAN. Each has its own band edges and its own curves, along the line between the two charges' minima. A small v is a vacancy. These missed their lab check: half of 16 in HSE06 were 0.12 to 2.3 eV where the measured activation energy is under 0.09, so a high one doesn't show that the real capture is slow."], "members": [{"member": "F_i", "note": "Its own record has further notes. HSE06's and DD-r²SCAN's rest on an extended curve.", "HSE06": 0.04, "DD-r²SCAN": 0.0, "HISS": 0.0}, {"member": "Li_Zn–F_i", "note": "Its own record has further notes. HSE06's, DD-r²SCAN's, HISS's and r²SCAN's rest on an extended curve.", "HSE06": 0.01, "DD-r²SCAN": 0.02, "HISS": 0.0, "r²SCAN": 0.08}, {"member": "Mg_Zn–F_i", "note": "Its own record has further notes. HSE06's, DD-r²SCAN's and HISS's rest on an extended curve.", "HSE06": 0.01, "DD-r²SCAN": 0.02, "HISS": 0.0}, {"member": "Al_Ga–F_i", "note": "Its own record has further notes. HSE06's, DD-r²SCAN's and HISS's rest on an extended curve.", "HSE06": 0.0, "DD-r²SCAN": 0.03, "HISS": 0.0}], "agreement": {"margin": 0.03, "all methods": {"on_each_member's_sign": {"agree": 0, "disagree": 0, "too_close_to_tell": 4}, "on_each_pair's_order": {"agree": 0, "disagree": 0, "too_close_to_tell": 6}}, "DD-r²SCAN against HSE06": {"on_each_member's_sign": {"agree": 0, "disagree": 0, "too_close_to_tell": 4}, "on_each_pair's_order": {"agree": 0, "disagree": 0, "too_close_to_tell": 6}, "mean_difference": 0.0025, "mean_absolute_difference_as_percent_of_the_mean_size": null, "mean_absolute_difference_in_changes_between_members_as_percent_of_their_mean_size": null}, "HISS against HSE06": {"on_each_member's_sign": {"agree": 0, "disagree": 0, "too_close_to_tell": 4}, "on_each_pair's_order": {"agree": 0, "disagree": 0, "too_close_to_tell": 6}, "mean_difference": -0.015, "mean_absolute_difference_as_percent_of_the_mean_size": null, "mean_absolute_difference_in_changes_between_members_as_percent_of_their_mean_size": null}}}]}